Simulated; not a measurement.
{"formula": "Li3Fe2TiO6", "space_group": "P-1", "property": "refractive index and optical absorption", "method": {"name": "r²SCAN+U by independent particles, moved to HSE06's gap, without excitons, local fields, phonons or spin–orbit coupling", "program": "dft", "known_error": "We have no test on magnets, and in our tests on 54 other crystals with direct gaps over 1.2 eV, it missed the refractive index measured below the gap by 3% on average."}, "notes": ["In a magnet one shift for all transitions is crude, and those within an ion's own shell, which colour many such crystals, are missing.", "The onsets share the error of HSE06's gap. In our tests on 44 magnetic insulators of 3d metals, HSE06 missed the measured gap, mostly an edge of absorption, by 0.7 eV on average, and was usually too wide.", "The remaining notes are on the crystal's structure and ground state.", "In our tests on oxides, the gap in r²SCAN with a U missed measured ones by 0.5 eV on average, and was about as often too wide as too narrow.", "r²SCAN+U can choose the wrong magnetic order, or give one to a crystal that really has none."], "caution": "Some of these results are doubtful; see the notes after them.", "structure": {"cell": {"a": 2.959, "b": 5.944, "c": 6.6, "alpha": 103.48, "beta": 102.32, "gamma": 90.19}, "sites": [["Li", "1a", 0, 0, 0], ["Li", "2i", 0.3261, 0.6635, 0.664], ["Fe", "2i", 0.3519, 0.1495, 0.6526], ["Ti", "1c", 0, 0.5, 0], ["O", "2i", 0.1379, 0.0775, 0.3288], ["O", "2i", 0.157, 0.5904, 0.312], ["O", "2i", 0.4995, 0.7228, 0.9994]], "relaxed_in": "r²SCAN+U (U = 2.5 eV on Fe and 1.4 eV on Ti)", "starting_structure": "a calculated one from the Materials Project"}, "values": {"refractive_index_at_long_wavelengths": 2.32, "electronic_permittivity": 5.4, "refractive_index_at_589_nm": 1.34, "refractive_index_at_589_nm_by_polarisation": {"at 49° from c": 0.01, "at 33° from b": 2.09, "at 30° from a": 2.29}, "birefringence_at_long_wavelengths": 0.702, "birefringence_at_589_nm": 2.282, "abbe_number": null, "onset_of_direct_absorption_at_1_per_μm_eV": 1.75, "onset_above_band_gap_eV": 0.01, "onset_of_direct_absorption_at_10_per_μm_eV": 1.77, "direct_absorption_at_589_nm_per_μm": 0.2, "efficiency_of_an_ideal_solar_cell_0.5_μm_thick_by_direct_absorption_percent": 19.9}, "ground_state": {"method": "r²SCAN+U", "program": "dft", "energy_above_hull_meV_per_atom": 46, "magnetic_order": "antiferromagnetic"}, "notes_on_the_results": {"notes": ["Every transition is moved up by 0.48 eV, which makes the least direct gap 1.75 eV, as in HSE06. That is also its band gap, to within 0.02 eV.", "The transition across r²SCAN+U's least direct gap is forbidden or nearly so: its Kane energy 2|p|²/m is under 0.01 eV. No transition at that point up to 3.0 eV higher has a mean Kane energy of 1 eV. But absorption is strong just above that gap, so the transition across the least direct gap doesn't describe the edge.", "Some polarisation reaches 1 per μm at 1.75 eV, but from 2.35 to 2.54 eV none does, and only at 3.46 eV do they all. The first polarisation lies at 48° from c and the last at 32° from b, 89° apart. In between, the strongest absorption falls back to 0.30 per μm, at 2.18 eV.", "Up to 9 eV, the mean ε₂, smoothed by 0.1 eV, has 6 peaks, of which the lowest in energy and the most prominent are 10 at 1.8 eV, 4.0 at 5.1 eV, 4.0 at 6.6 eV and 5.8 at 8.2 eV.", "Light of 589 nm lies above the direct gap, so the index there is the real part of a complex one, which we haven't tested and which can change fast with the wavelength. The mean index rises by 1.0290 from 656 to 486 nm, for an Abbe number of 0.4, which doesn't count, since the crystal absorbs at or near those wavelengths.", "Sunlight (AM1.5G) offers 21.4 mA/cm² above the band gap of 1.74 eV, of which a film 500 nm thick on a mirror, with no reflection at its front, absorbs 15.2. With only the radiative loss of a perfect absorber with that gap, a film's efficiency would be 19.9%.", "A weaker band lies below the main absorption, and the onset at 1 per μm may be either's.", "The remaining notes are on the crystal's structure and ground state.", "The crystal's relaxation began in space group C2/m with 12 atoms in the primitive cell, and didn't keep that symmetry.", "The lowest calculated mixture of competing phases rests on the fitted energy of Fe, with which that metal's compounds are usually off by 0.1 eV for each of its atoms, and seldom by over 0.3. Alloys and other metal-rich compounds of Fe are left out in r²SCAN+U, and one of them might lower the mixture."]}, "run_times": {"this_property": ["HSE06 single point with band energies (24 atoms, 36 k-points, bands at 7 k-points, spin-polarised): 78 s on 16 vCPUs (Intel Xeon).", "PBEsol+U single point (24 atoms, 18 k-points, spin-polarised): 8 s on 4 vCPUs (Intel Xeon).", "HSE06 single point (24 atoms, 36 k-points, spin-polarised): 61 s on 16 vCPUs (Intel Xeon).", "r²SCAN+U single point with independent-particle optics (24 atoms, 200 k-points, 100-point k-mesh for the optics, 175 bands, k·p interpolation between the k-points, spin-polarised): 2.9 min on 16 vCPUs (Intel Xeon).", "r²SCAN+U single point with independent-particle optics (24 atoms, 200 k-points, 1 k-point for the optics, 59 empty bands, spin-polarised): 2.2 min on 16 vCPUs (Intel Xeon).", "Together these used 2.0 vCPU-hours."]}}